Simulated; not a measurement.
{"formula": "Er4Ni2InGe4", "space_group": "C2/m", "property": "orbital make-up of the electronic states", "method": {"name": "r²SCAN, with Löwdin's projections of the states", "program": "our DFT code", "known_error": "In our tests on 61 crystals, our DFT code and VASP agreed within 0.05 eV on a centre and 1 point on a share nine times in ten, but another choice of orbitals often changes a share by 10 to 60% of itself, and typically moves a centre by 0.1 eV, or by 0.3 for an early metal's d and 0.7 for a metal's p."}, "notes": ["Our DFT code projects the states on free atoms' orbitals, made orthogonal by Löwdin's method, and our own script averages over energy, so counts and shares are approximate.", "A shell's centre is the mean energy of the middle 80% of its filled states, over all its element's atoms, and its marks are the means around their 10% and 90% points. Its count includes its share of the bonds, so a formally empty shell has one too.", "Energies are from the Fermi level, and states are counted down to −12 eV, or −17 for Er 5d, In 5s, In 5p, Ge 4s and Ge 4p. A shell may have gaps between its marks, so its centre is a mean and needn't be a level. Weight in a distant band can pull a mark far out, and the centre too.", "Densities of states are of both spins, and are converged to about 5%, except beside narrow peaks and in dips. Those at the Fermi level are averaged over about 0.1 eV, so beside a steep edge they take in its tail.", "The rest of the states lies in shells that aren't named, such as most elements' outer s, or in no orbital, as between the atoms. Most metals' empty p shells aren't projected on, so their neighbours' counts and shares take in part of that weight.", "The d shell of Er is wide enough to take in part of the neighbours' states, so its weight in the filled states and at the Fermi level can be too high.", "These states are calculated without spin–orbit coupling, which would split In 5p.", "The remaining notes are on the crystal's structure and ground state.", "Er is calculated as trivalent, with its 4f electrons held in the core, so their moment and levels are left out. Its PAW file is pslibrary's, regenerated with an added f projector that was set by agreement with VASP."], "structure": {"cell": {"a": 15.308, "b": 4.186, "c": 6.954, "beta": 108.71}, "sites": [["Er", "4i", 0.3443, 0, 0.062], ["Er", "4i", 0.407, 0, 0.6071], ["Ni", "4i", 0.2162, 0, 0.6474], ["In", "2a", 0, 0, 0], ["Ge", "4i", 0.0648, 0, 0.6629], ["Ge", "4i", 0.2039, 0, 0.2725]], "relaxed_in": "r²SCAN", "starting_structure": "a measured one from the Crystallography Open Database"}, "values": {"filled_shells": {"Er 5d": {"electrons_per_atom": 2.2, "centre_eV": -2.67, "lower_mark_eV": -7.8, "upper_mark_eV": -0.5}, "Ni 3d": {"electrons_per_atom": 8.9, "centre_eV": -2.01, "lower_mark_eV": -3.2, "upper_mark_eV": -0.8}, "In 5s": {"electrons_per_atom": 1.0, "centre_eV": -6.17, "lower_mark_eV": -9.4, "upper_mark_eV": -2.7}, "In 5p": {"electrons_per_atom": 2.1, "centre_eV": -3.14, "lower_mark_eV": -8.7, "upper_mark_eV": -0.8}, "Ge 4s": {"electrons_per_atom": 1.3, "centre_eV": -9.07, "lower_mark_eV": -10.8, "upper_mark_eV": -5.2}, "Ge 4p": {"electrons_per_atom": 3.1, "centre_eV": -3.07, "lower_mark_eV": -5.8, "upper_mark_eV": -0.9}}, "states_at_the_fermi_level_per_eV_per_atom": 0.28, "mean_states_per_eV_per_atom_in_ranges_from_the_fermi_level": {"−1.5 to 0 eV": 0.66, "−0.3 to 0 eV": 0.4, "0 to 0.3 eV": 0.25, "0 to 1.5 eV": 0.39}, "shares_at_the_fermi_level_percent": {"Er 5d": 43, "Ni 3d": 25, "Ge 4p": 21, "In 5p": 5, "Ge 4s": 2, "the rest": 4}, "states_at_the_fermi_level_per_eV_per_atom_of_its_element": {"Er 5d": 0.33, "Ni 3d": 0.38, "In 5s": 0.013, "In 5p": 0.15, "Ge 4s": 0.012, "Ge 4p": 0.16}}, "ground_state": {"method": "r²SCAN", "program": "our DFT code", "energy_above_hull_meV_per_atom": 0, "magnetic_order_without_4f_moments": "none"}, "notes_on_the_results": {"notes": ["Within 1.5 eV of the Fermi level the density of states, per eV and atom and averaged over about 0.1 eV, is highest (1.06) at −1.35 eV. Within 1.5 eV of the Fermi level it is lowest (0.24) at +0.30 eV."]}, "run_times": {"this_property": ["Our DFT code, r²SCAN single point with density of states (11 atoms, 486 k-points, 2,560-point k-mesh for the density of states): 97 s on 16 vCPUs (AMD EPYC)."]}}